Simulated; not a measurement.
{"formula": "TaNb2AlB8", "space_group": "P6/mmm", "property": "relaxed structure and formation energy", "method": {"name": "r²SCAN", "program": "dft", "known_error": "On alloys and other crystals with few anions or none in our tests, it missed measured formation enthalpies by 0.05 eV per atom and volumes by 1.5% on average. Its competing phases and elements may have used any of our builds. Put on one zero, their energies agreed within 0.13 meV per atom in nine of ten, but about one magnetic run in fifty ended in another state."}, "notes": ["A learned potential took the relaxation's first steps, and DFT finished it. No distortion of lower symmetry was looked for, except any that an order of spins or orbitals brings, so the crystal may be unstable against one.", "The values with spin–orbit coupling rest on a further run, with no atom moved. All the others leave it out.", "The hull is built from a list of measured and predicted phases of these elements, in the same method. Most of those were relaxed by a learned potential and then loosely by DFT, which in a few left the potential's cell as it was.", "In our tests the cohesive energies of 22 transition metals missed by 0.4 eV per atom on average, and a compound carries its elements' errors in proportion.", "The states at the Fermi level are averaged over about 0.1 eV.", "A label such as B1 counts that element's sites, in the structure's order.", "Our list of phases has no other structure of this formula, so none was compared."], "structure": {"cell": {"a": 3.052, "c": 13.481}, "sites": [["Ta", "1a", 0, 0, 0], ["Nb", "2e", 0, 0, 0.2451], ["Al", "1b", 0, 0, 0.5], ["B", "4h", "1/3", "2/3", 0.1234], ["B", "4h", "1/3", "2/3", 0.3802]], "relaxed_in": "r²SCAN", "before_relaxation": {"source": "a calculated one, made by putting other elements into a structure from the Materials Project or the Crystallography Open Database and relaxing it with the learned potential PET-OMat", "space_group": "P6/mmm", "cell": {"a": 3.067, "c": 13.469}, "sites": [["Ta", "1a", 0, 0, 0], ["Nb", "2e", 0, 0, 0.2485], ["Al", "1b", 0, 0, 0.5], ["B", "4h", "1/3", "2/3", 0.1241], ["B", "4h", "1/3", "2/3", 0.3808]]}}, "values": {"formation_energy_eV_per_atom": -0.56, "energy_above_hull_meV_per_atom": 55, "cohesive_energy_eV_per_atom": 6.72, "band_gap_eV": 0.0, "states_at_fermi_level_per_eV_per_atom": 0.25, "unenhanced_sommerfeld_coefficient_mJ_per_K2_per_mol_of_atoms": 0.6, "density_g_per_cm3": 7.33, "volume_Å3_per_atom": 9.06, "magnetic_order": "none", "formation_energy_with_spin_orbit_eV_per_atom": -0.558, "band_gap_with_spin_orbit_eV": 0.0, "states_at_fermi_level_with_spin_orbit_per_eV_per_atom": 0.25, "dimensions_of_bonding": 3, "is_polar": false, "nearest_neighbours_Å": {"B–B": 1.76, "Al–B": 2.39, "Nb–B": 2.41, "Ta–B": 2.42}, "neighbours": {"Ta": "12 B at 2.42 Å, 6 Ta at 3.05 Å and 2 Nb at 3.30 Å", "Nb": "12 B (6 at 2.41 and 6 at 2.53 Å), 6 Nb at 3.05 Å and 1 Ta at 3.30 Å", "Al": "12 B at 2.39 Å", "B1": "3 B at 1.76 Å, 3 Nb at 2.41 Å and 3 Ta at 2.42 Å", "B2": "3 B at 1.76 Å, 3 Al at 2.39 Å and 3 Nb at 2.53 Å"}, "shortest_distances_of_other_pairs_Å": {"Al–Al": 3.05, "Nb–Al": 3.44}, "lowest_mixture_of_other_formulas": [{"formula": "Nb5B12", "space_group": "R-3m", "share_of_atoms": 0.567, "formation_energy_eV_per_atom": -0.719, "structure_is_from": "our own calculations"}, {"formula": "Ta5B12", "space_group": "R-3m", "share_of_atoms": 0.283, "formation_energy_eV_per_atom": -0.711, "structure_is_from": "our own calculations"}, {"formula": "Al23B50", "space_group": "P-1", "share_of_atoms": 0.097, "formation_energy_eV_per_atom": -0.065, "structure_is_from": "the Materials Project"}, {"formula": "Al", "share_of_atoms": 0.053}], "energy_above_that_mixture_meV_per_atom": 55}, "notes_on_the_results": {"notes": ["The formation energy is relative to bcc Ta, bcc Nb, fcc Al and α-rhombohedral B.", "No lower state came from starting with parallel or opposed spins."]}, "run_times": {"relaxation_and_ground_state": ["The learned potential PET-MAD, first guess at the structure, which DFT may not use (12 atoms): 12 s on 4 vCPUs (Intel Xeon).", "r²SCAN single point, 7 runs (12 atoms): from 6 s (432 k-points, light settings) to 12 s (432 k-points, spin-polarised, light settings) on 4 vCPUs (AMD EPYC), summing to 64 s.", "r²SCAN single point, 4 runs (24 atoms, spin-polarised, light settings): from 9 s (288 k-points) to 15 s (216 k-points) on 16 vCPUs (AMD EPYC), summing to 45 s.", "r²SCAN relaxation (12 atoms, 432 k-points, 6 steps): 7 s on 16 vCPUs (AMD EPYC).", "r²SCAN single point with band energies (12 atoms, 507 k-points, bands at 164 k-points): 5 s on 16 vCPUs (AMD EPYC).", "r²SCAN single point with density of states (12 atoms, 300 k-points, 2,400-point k-mesh for the density of states): 16 s on 4 vCPUs (AMD EPYC).", "r²SCAN+SOC single point with density of states (12 atoms, 300 k-points, 2,400-point k-mesh for the density of states): 14 s on 16 vCPUs (AMD EPYC).", "Together these used 25 vCPU-minutes."]}}